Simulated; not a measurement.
{"formula": "TlY(AsO4)2", "space_group": "I-4m2", "property": "orbital make-up of the electronic states", "method": {"name": "r²SCAN, with Löwdin's projections of the states", "program": "our DFT code", "known_error": "In our tests on 61 crystals, our DFT code and VASP agreed within 0.05 eV on a centre and 1 point on a share nine times in ten, but another choice of orbitals often changes a share by 10 to 60% of itself, and typically moves a centre by 0.1 eV, or by 0.3 for an early metal's d and 0.7 for a metal's p."}, "notes": ["Our DFT code projects the states on free atoms' orbitals, made orthogonal by Löwdin's method, and our own script averages over energy, so counts and shares are approximate.", "A shell's centre is the mean energy of the middle 80% of its filled states, over all its element's atoms, and its marks are the means around their 10% and 90% points. Its count includes its share of the bonds, so a formally empty shell has one too.", "What a shell has below the lowest energy that is counted, as in the 2s bands of N, O and F, is left out, so its count can be short.", "Energies are from the valence-band top, and states are counted down to −12 eV, or −17 for Tl 6s and As 4s. A shell may have gaps between its marks, so its centre is a mean and needn't be a level. Weight in a distant band can pull a mark far out, and the centre too.", "The shares of the highest filled and the lowest empty state are means over any states that are degenerate with them. Those within 0.3 eV can differ, since a flatter band nearby can outweigh that state.", "The rest of the states lies in shells that aren't named, such as most elements' outer s, or in no orbital, as between the atoms. Most metals' empty p shells aren't projected on, so their neighbours' counts and shares take in part of that weight.", "The d shell of Y is wide enough to take in part of the neighbours' states, so its weight in the filled states can be too high.", "These states are calculated without spin–orbit coupling, which would split Tl 6p.", "The remaining notes are on the crystal's structure and ground state.", "The gap in r²SCAN is typically 20 to 30% too narrow, by our tests."], "values": {"filled_shells": {"Tl 6s": {"electrons_per_atom": 0.7, "centre_eV": -5.18, "lower_mark_eV": -8.0, "upper_mark_eV": -2.5}, "Tl 6p": {"electrons_per_atom": 0.7, "centre_eV": -3.31, "lower_mark_eV": -6.3, "upper_mark_eV": -1.2}, "Y 4d": {"electrons_per_atom": 1.1, "centre_eV": -2.61, "lower_mark_eV": -5.8, "upper_mark_eV": -0.8}, "As 4s": {"electrons_per_atom": 0.5, "centre_eV": -7.88, "lower_mark_eV": -9.1, "upper_mark_eV": -6.4}, "As 4p": {"electrons_per_atom": 1.2, "centre_eV": -4.19, "lower_mark_eV": -5.4, "upper_mark_eV": -2.7}, "O 2p": {"electrons_per_atom": 4.9, "centre_eV": -1.95, "lower_mark_eV": -5.6, "upper_mark_eV": -0.3}}, "shares_within_0.3_eV_of_the_valence_band_top_percent": {"O 2p": 97, "Y 4d": 1, "the rest": 2}, "shares_within_0.3_eV_of_the_conduction_band_bottom_percent": {"Tl 6s": 43, "O 2p": 26, "As 4s": 8, "the rest": 23}, "shares_of_the_highest_filled_state_percent": {"O 2p": 99, "the rest": 1}, "shares_of_the_lowest_empty_state_percent": {"Tl 6s": 43, "O 2p": 22, "As 4s": 8, "the rest": 26}}, "structure": {"cell": {"a": 7.079, "c": 6.281}, "sites": [["Tl", "2a", 0, 0, 0], ["Y", "2c", 0, 0.5, 0.25], ["As", "2b", 0, 0, 0.5], ["As", "2d", 0, 0.5, 0.75], ["O", "8i", 0.1813, 0, 0.675], ["O", "8i", 0.3208, 0, 0.0716]], "relaxed_in": "r²SCAN", "starting_structure": "a calculated one from the Alexandria database"}, "ground_state": {"method": "r²SCAN", "program": "our DFT code", "energy_above_hull_meV_per_atom": 14, "magnetic_order": "none"}, "run_times": {"this_property": ["Our DFT code, r²SCAN single point with density of states (12 atoms, 6×6×6 k-mesh, 12×12×12 k-mesh for the density of states): 25 s on 16 vCPUs (Intel Xeon)."]}}